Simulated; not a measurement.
{"formula": "Na2Ti3O7", "space_group": "P2_1/m", "property": "relaxed structure and ground state", "method": {"name": "PBEsol", "program": "dft", "in_general": "The crystal is relaxed with density functional theory in a plane-wave PAW code, using PBEsol, a GGA functional, with spin. DFT starts from a learned potential's guess (PET-MAD or PET-OMat) where that lies near the starting structure, and from the starting structure too where the guess goes far. A few collinear magnetic orders are tried wherever a moment survives, and the relaxation keeps the starting symmetry unless such an order lowers it. All this is at 0 K, for perfectly ordered crystals, without zero-point energy, spin–orbit coupling, a Hubbard U or long-range dispersion forces."}, "structure": {"cell": {"a": 8.55, "b": 3.783, "c": 9.105, "beta": 101.73}, "sites": [["Na", "2e", -0.0019, 0.25, 0.1591], ["Na", "2e", 0.1812, 0.25, 0.5849], ["Ti", "2e", 0.5305, 0.25, 0.2798], ["Ti", "2e", 0.6461, 0.25, 0.9849], ["Ti", "2e", 0.7486, 0.25, 0.6771], ["O", "2e", 0.3035, 0.25, 0.3165], ["O", "2e", 0.4148, 0.25, 0.0432], ["O", "2e", 0.5151, 0.25, 0.7541], ["O", "2e", 0.648, 0.25, 0.4634], ["O", "2e", 0.718, 0.25, 0.188], ["O", "2e", 0.8246, 0.25, 0.9086], ["O", "2e", 0.9435, 0.25, 0.6527]], "relaxed_in": "PBEsol", "starting_structure": "a measured one from the Crystallography Open Database", "before_relaxation": {"space_group": "P2_1/m", "cell": {"a": 8.571, "b": 3.804, "c": 9.135, "beta": 101.57}, "sites": [["Na", "2e", 0.008, 0.25, 0.154], ["Na", "2e", 0.182, 0.25, 0.595], ["Ti", "2e", 0.5278, 0.25, 0.2806], ["Ti", "2e", 0.642, 0.25, 0.9811], ["Ti", "2e", 0.7467, 0.25, 0.673], ["O", "2e", 0.291, 0.25, 0.313], ["O", "2e", 0.405, 0.25, 0.031], ["O", "2e", 0.497, 0.25, 0.745], ["O", "2e", 0.64, 0.25, 0.473], ["O", "2e", 0.721, 0.25, 0.195], ["O", "2e", 0.814, 0.25, 0.885], ["O", "2e", 0.938, 0.25, 0.645]]}}, "values": {"volume_Å3_per_atom": 12.01, "density_g_per_cm3": 3.47, "formation_energy_eV_per_atom": -2.83, "band_gap_eV": 3.16, "least_direct_gap_eV": 3.16, "magnetic_order": "none"}, "measured": ["Measured at an unlisted temperature: a = 8.571 Å, b = 3.804 Å, c = 9.135 Å and β = 101.57° (Andersson and Wadsley, Acta Crystallographica 14, 1245, 1961; COD 2310331). The relaxed volume is 1.2% smaller. In the measured cell, the relaxed fractional coordinates put every atom within 0.22 Å of its measured place."], "notes_on_the_results": {"notes": ["Relaxed Na₂Ti₃O₇: space group P2_1/m, 24 atoms in the primitive cell, 12.01 Å³ per atom, 3.47 g/cm³", "Neighbours: Na1 has 7 O at 2.45 to 2.71 Å. Na2 has 9 O (3 at 2.24 to 2.48 and 6 at 2.81 to 2.96 Å). Ti1 and Ti2 have 6 O at 1.77 to 2.18 Å [TiO₆ octahedron, uneven bonds, angles 78 to 105°]. Ti3 has 6 O (1 at 1.73 and 5 at 1.95 to 2.25 Å) [TiO₆ octahedron, uneven bonds, angles 77 to 104°]. O1 has 3 Ti (2 at 1.95 and 1 at 2.03 Å) and 2 Na at 2.71 and 2.85 Å. O2 and O3 have 4 Ti at 1.94 to 2.25 Å. O4 has 2 Ti at 1.77 and 1.96 Å (172° apart) and 2 Na at 2.48 Å. O5 has 2 Ti at 1.83 and 1.95 Å (107° apart) and 3 Na (1 at 2.46 and 2 at 2.81 Å). O6 has 2 Ti at 1.80 and 2.08 Å (106° apart) and 3 Na (1 at 2.45 and 2 at 2.58 Å). O7 has 1 Ti at 1.73 Å and 5 Na (1 at 2.24, 2 at 2.53 and 2 at 2.91 Å). The shortest Na–Ti distance is 3.03 Å, Ti–Ti 3.04 Å and Na–Na 3.46 Å.", "DFT ends in this structure both from the starting structure and from a learned potential's guess.", "Formation energy: −2.830 eV per atom, from bcc Na (space group Im-3m), ω-Ti (space group P6/mmm; PBEsol puts this form 14 meV per atom lower than hcp Ti) and O₂ molecules.", "Magnetism: no moments survive from a start with parallel spins.", "Band gap (PBEsol): 3.16 eV, direct, at Γ. The conduction bands are as low at the zone-boundary point k = (0, 0, 0.5), to within 0.01 eV. Here k is in the reciprocal axes of the conventional cell."]}, "run_times": {"this_calculation": ["The learned potential PET-MAD, first guess at the structure, which DFT may not use (24 atoms): 17 s on 4 vCPUs (Intel Xeon).", "PBEsol single point, 2 runs (24 atoms, 36 k-points, spin-polarised): 16 to 20 s each on 4 vCPUs (AMD EPYC).", "PBEsol single point (24 atoms, 150 k-points): 4 s on 16 vCPUs (AMD EPYC).", "PBEsol relaxation (24 atoms, 36 k-points, 7 steps): 12 s on 16 vCPUs (AMD EPYC).", "PBEsol relaxation (24 atoms, 30 k-points, 9 steps): 38 s on 4 vCPUs (AMD EPYC).", "PBEsol single point with band energies (24 atoms, 36 k-points, bands at 93 k-points): 8 s on 16 vCPUs (AMD EPYC).", "PBEsol single point with band energies (24 atoms, 36 k-points, bands at 37 k-points): 11 s on 4 vCPUs (AMD EPYC).", "Together these used 13 vCPU-minutes."]}}